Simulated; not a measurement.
{"formula": "KLiYF5", "space_group": "P2_1/c", "property": "dielectric response", "method": {"name": "r²SCAN perturbation theory, at 0 K", "program": "dft", "known_error": "In our tests against measurements, in r²SCAN, electronic permittivities of main-group and closed-shell compounds were typically 4% too high (65 crystals), and static ones under 20 were 4% off (85, mostly measured at room temperature)."}, "notes": ["The indices and the reflectance, at normal incidence, hold well below the gap and above the vibrations, and the polarisability is by Clausius and Mossotti's relation. A single permittivity is a mean over directions, and the single index and the reflectance follow from the mean electronic permittivity. The principal indices are listed lowest first, and the birefringence is their spread.", "Tensors have x along a and y in the plane of a and b, and a Born tensor is that of the atom at its site's listed position, with a row for each direction of the field. An element's sites are numbered in the structure's order.", "The listed frequencies are harmonic, at Γ and transverse, with each degenerate set given once. Stability away from Γ wasn't calculated.", "The remaining notes are on the crystal's structure and ground state.", "The gap of a halide in r²SCAN is typically 25 to 35% too narrow, by our tests."], "structure": {"cell": {"a": 6.447, "b": 11.697, "c": 6.269, "beta": 113.58}, "sites": [["K", "4e", 0.0551, 0.1508, 0.0408], ["Li", "4e", 0.4394, 0.745, 0.5391], ["Y", "4e", 0.3176, 0.5026, 0.18], ["F", "4e", 0.044, 0.5095, 0.8249], ["F", "4e", 0.276, 0.6966, 0.2218], ["F", "4e", 0.2908, 0.175, 0.7834], ["F", "4e", 0.3345, 0.5331, 0.549], ["F", "4e", 0.4619, 0.1058, 0.4627]], "relaxed_in": "r²SCAN", "starting_structure": "a measured one from the Crystallography Open Database"}, "values": {"static_permittivity": 6.64, "electronic_permittivity": 2.14, "ionic_permittivity": 4.5, "refractive_index": 1.46, "principal_refractive_indices": [1.454, 1.464, 1.468], "birefringence": 0.014, "reflectance_below_the_gap": 0.035, "electronic_polarisability_Å3_per_formula_unit": 7.11, "static_permittivity_tensor": [[6.62, 0, 0.08], [0, 6.68, 0], [0.08, 0, 6.62]], "electronic_permittivity_tensor": [[2.14, 0, 0], [0, 2.11, 0], [0, 0, 2.15]], "born_charges_e": [{"site": "K", "mean": 1.19, "tensor": [[1.21, 0.03, 0], [0.02, 1.21, 0.01], [-0.02, 0, 1.16]]}, {"site": "Li", "mean": 1.04, "tensor": [[0.93, -0.02, -0.01], [-0.05, 1.18, 0.06], [0.01, 0.02, 1.0]]}, {"site": "Y", "mean": 3.5, "tensor": [[3.59, 0.02, 0.05], [0.01, 3.23, -0.07], [0.07, -0.06, 3.69]]}, {"site": "F1", "mean": -1.18, "tensor": [[-1.41, -0.01, -0.29], [0.01, -0.75, 0.02], [-0.28, -0.01, -1.37]]}, {"site": "F2", "mean": -1.1, "tensor": [[-0.92, 0.07, 0.03], [0.06, -1.42, -0.03], [0.04, -0.02, -0.96]]}, {"site": "F3", "mean": -1.12, "tensor": [[-0.94, 0.11, 0.02], [0.1, -1.49, -0.15], [-0.01, -0.13, -0.94]]}, {"site": "F4", "mean": -1.18, "tensor": [[-1.13, 0.08, -0.16], [0.06, -0.85, 0], [-0.17, 0.02, -1.56]]}, {"site": "F5", "mean": -1.15, "tensor": [[-1.32, -0.01, 0.35], [0.01, -1.11, 0.06], [0.36, 0.08, -1.02]]}], "infrared_active_frequencies_cm-1": [56, 66, 96, 101, 115, 117, 127, 146, 147, 148, 161, 163, 169, 172, 190, 191, 197, 214, 220, 235, 260, 263, 264, 268, 278, 285, 288, 294, 297, 301, 314, 336, 340, 343, 352, 360, 367, 412, 431, 439, 448, 466, 485, 503, 517], "permittivity_that_each_adds": [0.01, 0.0, 0.04, 0.21, 0.01, 0.15, 0.02, 0.3, 0.19, 0.03, 0.3, 0.32, 0.0, 0.02, 0.04, 0.25, 0.12, 0.08, 0.03, 0.05, 0.03, 0.07, 0.05, 0.31, 0.14, 0.12, 0.06, 0.06, 0.03, 0.13, 0.23, 0.0, 0.45, 0.17, 0.01, 0.12, 0.1, 0.01, 0.0, 0.04, 0.03, 0.0, 0.05, 0.05, 0.08], "other_optical_frequencies_cm-1": [81, 97, 109, 113, 115, 117, 130, 135, 139, 145, 160, 162, 163, 179, 186, 186, 190, 195, 196, 206, 211, 222, 225, 241, 276, 278, 280, 284, 305, 313, 327, 333, 333, 340, 349, 351, 363, 371, 371, 399, 402, 430, 435, 440, 476, 481, 506, 569], "highest_polar_longitudinal_frequency_cm-1": 576}, "ground_state": {"method": "r²SCAN", "program": "dft", "energy_above_hull_meV_per_atom": 0, "magnetic_order": "none"}, "notes_on_the_results": {"notes": ["Of the 4.50 that the ions add to the mean permittivity, 0.45 comes from the vibration at 340 cm⁻¹ (kinetic energy 80% F and 11% Y). The lowest vibration that adds 0.1 or more is at 101 cm⁻¹ (51% F and 41% K), and adds 0.21. The polar vibrations' mean frequency, weighted by what each adds and taken over inverse squares, is 193 cm⁻¹. That leaves out those under 101 cm⁻¹, which together add only 0.05.", "The lowest optical vibration's kinetic energy is 48% Y, 36% F and 15% K, and the highest one's 68% Li and 31% F.", "The structure's symmetry forbids piezoelectricity."]}, "run_times": {"this_property": ["r²SCAN DFPT Γ-point phonons, permittivity and Born charges with their ground state (32 atoms, 24 k-points, further k-points of its own for the field's response): 87 s on 16 vCPUs (AMD EPYC)."]}}